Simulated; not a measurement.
{"formula": "Zr3Mn3Ge2Si", "space_group": "P-62m", "property": "relaxed structure and formation energy", "method": {"name": "r²SCAN", "program": "dft", "known_error": "On magnetic metals in our tests, it missed measured formation enthalpies by 0.08 eV per atom and volumes by 2% on average. Its competing phases and elements may have used one too. Put on one zero, their energies agreed within 0.13 meV per atom in nine of ten, but about one magnetic run in fifty ended in another state."}, "notes": ["A learned potential took the relaxation's first steps, and DFT finished it. No distortion of lower symmetry was looked for, except any that an order of spins or orbitals brings, so the crystal may be unstable against one.", "The hull is built from a list of measured and predicted phases of these elements, in the same method. Most of those were relaxed by a learned potential and then loosely by DFT, which in a few left the potential's cell as it was.", "In our tests the cohesive energies of 22 transition metals missed by 0.4 eV per atom on average, and a compound carries its elements' errors in proportion.", "The states at the Fermi level are averaged over about 0.1 eV.", "Our list of phases has no other structure of this formula, so none was compared.", "r²SCAN can give a metal moments that are too large, or that the real one lacks, and can choose the wrong order.", "r²SCAN's large moments on Mn made several metals' volumes over 5% too large in our tests."], "values": {"formation_energy_eV_per_atom": -0.741, "energy_above_hull_meV_per_atom": 0, "cohesive_energy_eV_per_atom": 5.09, "band_gap_eV": 0.0, "states_at_fermi_level_per_eV_per_atom": 0.4, "unenhanced_sommerfeld_coefficient_mJ_per_K2_per_mol_of_atoms": 0.95, "density_g_per_cm3": 6.73, "volume_Å3_per_atom": 16.76, "magnetic_order": "ferromagnetic", "kind_of_order_is_decided_in_this_method": true, "net_moment_μB_per_formula_unit": 8.16, "dimensions_of_bonding": 3, "is_polar": false, "nearest_neighbours_Å": {"Mn–Si": 2.49, "Mn–Ge": 2.64, "Zr–Si": 2.78}, "neighbours": {"Zr": "1 Si at 2.78 Å, 4 Ge at 2.79 Å, 6 Mn (2 at 3.04 and 4 at 3.08 Å) and 4 Zr at 3.54 Å", "Mn": "2 Si at 2.49 Å, 2 Ge at 2.64 Å, 2 Mn at 2.79 Å and 6 Zr (2 at 3.04 and 4 at 3.08 Å)", "Ge": "3 Mn at 2.64 Å and 6 Zr at 2.79 Å", "Si": "6 Mn at 2.49 Å and 3 Zr at 2.78 Å"}, "shortest_distances_of_other_pairs_Å": {"Ge–Ge": 3.81, "Si–Si": 3.81}, "lowest_mixture_of_other_formulas": [{"formula": "ZrMnGe", "space_group": "P-62m", "share_of_atoms": 0.667, "formation_energy_eV_per_atom": -0.711, "structure_is_by_analogy": true}, {"formula": "ZrMnSi", "space_group": "Pnma", "share_of_atoms": 0.333, "formation_energy_eV_per_atom": -0.768, "structure_is_from": "the Materials Project"}], "energy_above_that_mixture_meV_per_atom": -11}, "structure": {"cell": {"a": 6.766, "c": 3.806}, "sites": [["Zr", "3f", 0.4107, 0, 0], ["Mn", "3g", 0.762, 0, 0.5], ["Ge", "2d", "1/3", "2/3", 0.5], ["Si", "1a", 0, 0, 0]], "relaxed_in": "r²SCAN", "before_relaxation": {"source": "a guess, made by putting other elements into another crystal's structure, and relaxing or resizing it with learned potentials", "space_group": "P-62m", "cell": {"a": 6.765, "c": 3.823}, "sites": [["Zr", "3f", 0.4096, 0, 0], ["Mn", "3g", 0.7599, 0, 0.5], ["Ge", "2d", "1/3", "2/3", 0.5], ["Si", "1a", 0, 0, 0]]}}, "notes_on_the_results": {"notes": ["The formation energy is relative to ω-Zr (lower in r²SCAN than its usual form), antiferromagnetic δ-Mn (lower in r²SCAN than its usual form), diamond Ge and diamond Si.", "The relaxed crystal is itself among the listed phases, one built by analogy with a form of Zr₃Ti₃Ge₂Si."]}, "run_times": {"relaxation_and_ground_state": ["The learned potential PET-OMat, first guess at the structure, which DFT may not use (9 atoms): 10 s on 4 vCPUs (AMD EPYC).", "r²SCAN single point, 5 runs (9 atoms, spin-polarised): from 15 s (96 k-points) to 57 s (832 k-points) on 4 vCPUs (AMD EPYC), summing to 2.6 min.", "r²SCAN single point, 9 runs (spin-polarised): from 18 s (18 atoms, 180 k-points, light settings) to 63 s (18 atoms, 300 k-points) on 16 vCPUs (AMD EPYC), summing to 4.2 min.", "r²SCAN relaxation, 3 runs (spin-polarised): from 22 s (9 atoms, 360 k-points, 6 steps) to 81 s (18 atoms, 144 k-points, 5 steps) on 16 vCPUs (AMD EPYC), summing to 2.4 min.", "r²SCAN single point (9 atoms, 360 k-points, spin-polarised, light settings): 59 s on 4 vCPUs (AMD EPYC).", "r²SCAN single point with band energies (9 atoms, 832 k-points, bands at 144 k-points, spin-polarised): 29 s on 16 vCPUs (AMD EPYC).", "Together these used 2.1 vCPU-hours."]}}